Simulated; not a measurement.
{"formula": "Rb2SrSnO4", "space_group": "I-4", "property": "spin–orbit splittings at the band edges", "method": {"name": "r²SCAN with spin–orbit coupling", "program": "dft", "known_error": "In our tests on 11 semiconductors with no atom heavier than tellurium, r²SCAN's split-off energies were typically 5% under the measured ones (in Carrier and Wei, arXiv:cond-mat/0403409), while its gaps are usually too narrow, and its spin splittings have had only one test against measurement (Sakano et al., arXiv:1205.3005)."}, "notes": ["The bands, and so the gap, were made self-consistent with spin–orbit coupling, with no atom moved.", "Coordinates of k are in the reciprocal axes of the conventional cell.", "The remaining notes are on the crystal's structure and ground state.", "The gap in r²SCAN is typically 20 to 30% too narrow, by our tests."], "values": {"r²SCAN_gap_without_the_coupling_eV": 3.09, "r²SCAN_gap_with_the_coupling_eV": 3.09, "valence_top_at": "near k = (0.54, 0.04, 0)", "conduction_bottom_at": "Γ", "valence_spin_splitting_meV": 14, "conduction_spin_splitting_meV": 0, "conduction_spin_splitting_coefficient_α_eV_Å": "under 0.05"}, "structure": {"cell": {"a": 6.339, "c": 8.61}, "sites": [["Rb", "2a", 0, 0, 0], ["Rb", "2c", 0, 0.5, 0.25], ["Sr", "2b", 0, 0, 0.5], ["Sn", "2d", 0, 0.5, 0.75], ["O", "8g", 0.1595, 0.2869, 0.6325]], "relaxed_in": "r²SCAN", "starting_structure": "a calculated one from the Alexandria database"}, "ground_state": {"method": "r²SCAN", "program": "dft", "energy_above_hull_meV_per_atom": 68, "magnetic_order": "none"}, "notes_on_the_results": {"notes": ["Without the coupling, neither edge is a threefold level that lies clear of the other bands, so no split-off energy is given.", "Spins at the valence edge: the band's two branches lie 14 meV apart. The edge is a valley away from the k-points at which time reversal makes them meet, so it has no linear coefficient. Of such points the band comes nearest to the edge at the zone-boundary point k = (0.5, 0, 0.5), 34 meV lower, near which its branches part by 2αk, with α of 0.13 eV Å roughly along [2 0 −3] and next to nothing across it.", "Spins at the conduction edge: the band's two branches lie within 1 meV of each other. Near Γ they have no splitting that is linear in k, or one with a coefficient under 0.05 eV Å."]}, "run_times": {"this_property": ["r²SCAN+SOC single point with band energies (8 atoms, 4×4×4 k-mesh, with a search for the band edges over many further k-points): 26 s on 16 vCPUs (Intel Xeon)."]}}